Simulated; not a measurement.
{"formula": "BaV2O6·H2O", "space_group": "P2_12_12_1", "property": "the gap in a hybrid that is tuned to an exact condition in this crystal", "method": {"name": "an optimally tuned hybrid, starting from the crystal as relaxed in r²SCAN", "program": "Our DFT code; Quantum ESPRESSO 7.5 and the patched development version 8.0dev_s227 for the tuning; Wannier90 4.0.3", "run_in": "an optimally tuned hybrid with spin–orbit coupling", "in_general": "It is a PBE-based variant of Wing et al.'s hybrid (arXiv:2012.03278). Exact exchange has a share 1/ε∞ at long range. At short range it is tuned until removing an electron from a valence Wannier function costs its level's depth. Elements beyond Ni bring spin–orbit coupling. On 16 simple solids' measured cells, ours missed measured gaps by 0.13 eV on average, 0.4 at worst, allowing for omitted zero-point motion. Quantum ESPRESSO gives the energies, Wannier90 the function, pydefect the images' term and our DFT code the bands. Our own scripts find the share and the function's level and spread, and take spin–orbit coupling and off-mesh edges from a simpler hybrid.", "caveats": ["With r²SCAN's permittivity in place of a hybrid's, this version's gaps lay 0.1 eV under the published method's on average in 16 solids, and 0.3 eV under at most."]}, "notes": ["The crystal as relaxed in r²SCAN was calculated, with no atom moved, in a hybrid based on PBE whose share of exact exchange changes smoothly with the distance between electrons, from one value to another, and is half-way at 1.3 Å. That distance, set by a range parameter of 0.2 per bohr, is held fixed. Quantum ESPRESSO and Wannier90 tuned the share, and our DFT code gave the bands.", "The share at short range was tuned on a Wannier function of the topmost isolated valence bands (20 per formula unit), the one whose mean level was highest in a first trial. Its centre is at O, and its spread is 0.79 Å².", "This is the gap of a rigid lattice. Zero-point motion narrows MgO's by 0.5 eV and LiF's by 1.2 (Miglio et al., arXiv:2011.12765; Engel et al., arXiv:2205.04265)."], "values": {"band_gap_by_the_optimally_tuned_hybrid_in_eV": 6.65, "excess_of_the_least_direct_gap_over_the_band_gap_by_the_optimally_tuned_hybrid_in_eV": 0.04, "tuned_share_of_exact_exchange_at_short_range_in_%": 43.8, "spread_of_the_Wannier_function_that_it's_tuned_on_in_Å²": 0.79}, "structure": {"cell": {"a": 7.39, "b": 8.996, "c": 9.797}, "sites": [["Ba", "4a", 0.237, 0.1051, 0.4737], ["V", "4a", 0.0308, 0.7708, 0.6769], ["V", "4a", 0.2215, 0.4971, 0.4918], ["O", "4a", 0.0075, 0.2373, 0.6607], ["O", "4a", 0.0558, 0.5956, 0.5911], ["O", "4a", 0.1023, 0.3818, 0.3954], ["O", "4a", 0.1051, 0.8598, 0.3353], ["O", "4a", 0.1419, 0.6041, 0.0848], ["O", "4a", 0.1573, 0.3734, 0.8896], ["O", "4a", 0.2139, 0.8733, 0.6705], ["H", "4a", 0.0156, 0.8719, 0.2628], ["H", "4a", 0.152, 0.7599, 0.3258]], "relaxed_in": "r²SCAN", "starting_structure": "one from the Crystallography Open Database (Avtamonova et al., Izvestiya Akademii Nauk SSSR, Neorganicheskie Materialy, 1988), to which we added H by geometry"}, "notes_on_the_results": {"notes": ["At long range the share is 29.8%, the inverse of the electronic permittivity, which by perturbation theory in r²SCAN is 3.36, the mean of the principal values 3.24, 3.33 and 3.50.", "In exact theory, taking an electron out of the highest filled level costs just that level's depth. A solid's bands are too spread out to show whether a hybrid obeys this, so it is asked of the function. In a cell of 96 atoms, with 0.57 eV added for the hole's periodic images, taking the electron out cost 0.57 eV more than the depth at a share of 32%, and 0.01 eV less than the depth at a share of 44%. A straight line through those gives the tuned share, 43.8%. An error of a tenth in the images' term would move that by 1.2 points.", "Band gap in the tuned hybrid, with spin–orbit coupling: 6.65 eV, indirect, from Γ to the zone-boundary point k = (0.5, 0.5, 0). The least direct gap is 6.69 eV, at Γ. Without the coupling the band gap is the same. The change that the coupling makes was found on a coarser k-mesh. Here k is in the reciprocal axes of the conventional cell."]}, "run_times": {"this_calculation": ["Our DFT code, r²SCAN DFPT permittivity and Born charges with their ground state (48 atoms, 3×3×3 k-mesh, further k-points of its own for the field's response): 30 s on 16 vCPUs (AMD EPYC).", "pydefect, image-charge correction: 3 s on 4 vCPUs (AMD EPYC).", "Our DFT code, PBE-based global hybrid single point with band energies (48 atoms, 12 k-points, bands at 7 k-points): 4.4 min on 32 vCPUs (AMD EPYC).", "Our DFT code, PBE-based global hybrid single point with band energies (48 atoms, 8 k-points, bands at 5 k-points): 5.6 min on 16 vCPUs (AMD EPYC).", "Our DFT code, range-separated hybrid single point (48 atoms, 12 k-points): 2.1 min on 32 vCPUs (AMD EPYC).", "Our DFT code, range-separated hybrid single point (48 atoms, 8 k-points): 2.7 min on 16 vCPUs (AMD EPYC).", "Our DFT code, r²SCAN+SOC single point with band energies (48 atoms, 12 k-points, with a search for the band edges over many further k-points): 61 s on 16 vCPUs (AMD EPYC).", "Our DFT code, PBE-based global hybrid+SOC single point with band energies (48 atoms, 8 k-points, bands at 1 k-point): 2.7 h on 8 vCPUs (Intel Xeon)."]}}